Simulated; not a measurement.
{"formula": "EuIrGa2", "space_group": "Cmcm", "property": "plasma frequency and Fermi velocity", "method": {"name": "r²SCAN", "program": "The DFT code and BoltzTraP2 26.3.1", "known_error": "In our tests on 28 metals, its plasma frequencies missed the measured ones by 13% in the median and were mostly too high, most of all in the magnets Fe and FeSn, at 1.7 and 2.6 times the measured."}, "notes": ["BoltzTraP2 interpolated the bands from 605 irreducible k-points. The sums over the Fermi surface are at 300 K, without spin–orbit coupling. The plasma frequency is Drude's, unscreened. All electrons are taken to have one mean free path λ, which isn't calculated. Correlations that make electrons heavier are left out.", "These are the figures of the magnetic order that is given, and can change much with that order.", "The remaining notes are on the crystal's structure and ground state.", "r²SCAN puts Eu's filled 4f levels too high, which narrows the gap of a compound of divalent Eu or closes it, and its volume can be 5% too small. It also binds trivalent Eu too weakly, by about 0.6 eV for each Eu atom beyond its usual error, in our test against measurement.", "r²SCAN can choose the wrong magnetic order in a metal."], "structure": {"cell": {"a": 4.129, "b": 10.734, "c": 7.237}, "sites": [["Eu", "4c", 0, 0.0602, 0.25], ["Ir", "4c", 0, 0.7848, 0.25], ["Ga", "8f", 0, 0.3382, 0.0544]], "relaxed_in": "r²SCAN", "starting_structure": "a calculated one from the Alexandria database"}, "values": {"plasma_frequency_eV": 3.75, "rms_fermi_velocity_1e5_m_per_s": 3.83, "resistivity_times_mean_free_path_1e-16_ohm_m2": 15.5, "lowest_plasma_frequency_eV": 2.61, "highest_plasma_frequency_eV": 4.46, "resistivity_times_mean_free_path_along_best_axis_1e-16_ohm_m2": 11.3, "resistivity_times_mean_free_path_along_worst_axis_1e-16_ohm_m2": 28.5, "spin_polarisation_of_current_percent": -32}, "ground_state": {"method": "r²SCAN", "program": "dft", "energy_above_hull_meV_per_atom": 17, "magnetic_order": "ferromagnetic"}, "notes_on_the_results": {"notes": ["The plasma frequency is 4.46 eV along a, 3.94 along c and 2.61 along b, with a root mean square of 3.75.", "The resistivity times λ is 11.3 × 10⁻¹⁶ Ω m² along a, 14.2 along c and 28.5 along b, with a harmonic mean of 15.5.", "The mean plasma frequency is 2.19 eV for the majority spin and 3.04 eV for the minority spin, which add in squares. In these sums the two spins have 0.54 and 0.20 states per eV and atom, with root-mean-square velocities of 2.61 and 6.03 × 10⁵ m/s. With one relaxation time, the current's spin polarisation is 32%, in favour of the minority spin."]}, "run_times": {"this_property": ["r²SCAN single point with band energies, 5 runs (8 atoms, 576 k-points, spin-polarised): from 15 s (bands at 228 k-points) to 55 s (bands at 605 k-points) on 16 vCPUs, summing to 2.7 min.", "BoltzTraP2, band interpolation and Boltzmann transport, 3 runs (8 atoms): from 14 s (23 bands, 102 irreducible k-points) to 18 s (24 bands, 228 irreducible k-points) on 4 vCPUs (AMD EPYC), summing to 49 s.", "Together these used 46 vCPU-minutes."]}}